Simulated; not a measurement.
{"formula": "TlAg2InCl6", "space_group": "R3", "property": "orbital make-up of the electronic states", "method": {"name": "r²SCAN+rVV10, with Löwdin's projections of the states", "program": "our DFT code", "known_error": "In our tests on 61 crystals, our DFT code and VASP agreed within 0.05 eV on a centre and 1 point on a share nine times in ten, but another choice of orbitals often changes a share by 10 to 60% of itself, and typically moves a centre by 0.1 eV, or by 0.3 for an early metal's d and 0.7 for a metal's p."}, "notes": ["Our DFT code projects the states on free atoms' orbitals, made orthogonal by Löwdin's method, and our own script averages over energy, so counts and shares are approximate.", "A shell's centre is the mean energy of the middle 80% of its filled states, over all its element's atoms, and its marks are the means around their 10% and 90% points. Its count includes its share of the bonds, so a formally empty shell has one too.", "Energies are from the valence-band top, and states are counted down to −12 eV, or −17 for Tl 6s, Tl 6p, In 5s, In 5p and Cl 3p. A shell may have gaps between its marks, so its centre is a mean and needn't be a level. Weight in a distant band can pull a mark far out, and the centre too.", "The shares of the highest filled and the lowest empty state are means over any states that are degenerate with them. Those within 0.3 eV can differ, since a flatter band nearby can outweigh that state.", "The rest of the states lies in shells that aren't named, such as most elements' outer s, or in no orbital, as between the atoms. At the lowest empty state it is so large that the named shells are a poor description. Most metals' empty p shells aren't projected on, so their neighbours' counts and shares take in part of that weight.", "These states are calculated without spin–orbit coupling, which would split In 5p and Tl 6p.", "The remaining notes are on the crystal's structure and ground state.", "r²SCAN+rVV10 puts Cu's and Ag's filled d levels too high, so such a compound's gap is typically 1 to 2 eV too narrow, and can close."], "structure": {"cell": {"a": 6.854, "c": 19.068}, "sites": [["Tl", "3a", 0, 0, 0], ["Ag", "3a", 0, 0, 0.1824], ["Ag", "3a", 0, 0, 0.7113], ["In", "3a", 0, 0, 0.5227], ["Cl", "9b", 0.0138, 0.3159, 0.4499], ["Cl", "9b", 0.0833, 0.7361, 0.2717]], "relaxed_in": "r²SCAN+rVV10", "starting_structure": "a calculated one from the Alexandria database"}, "values": {"filled_shells": {"Tl 6s": {"electrons_per_atom": 2.0, "centre_eV": -3.56, "lower_mark_eV": -5.3, "upper_mark_eV": -0.8}, "Tl 6p": {"electrons_per_atom": 0.7, "centre_eV": null, "lower_mark_eV": null, "upper_mark_eV": -1.9}, "Ag 4d": {"electrons_per_atom": 9.9, "centre_eV": -1.94, "lower_mark_eV": -3.6, "upper_mark_eV": -0.7}, "In 5s": {"electrons_per_atom": 0.8, "centre_eV": -7.32, "lower_mark_eV": -15.5, "upper_mark_eV": -4.5}, "In 5p": {"electrons_per_atom": 1.4, "centre_eV": null, "lower_mark_eV": null, "upper_mark_eV": -2.8}, "Cl 3p": {"electrons_per_atom": 5.5, "centre_eV": -2.85, "lower_mark_eV": -4.7, "upper_mark_eV": -1.0}}, "shares_within_0.3_eV_of_the_valence_band_top_percent": {"Cl 3p": 49, "Ag 4d": 49, "Tl 6s": 1, "the rest": 1}, "shares_within_0.3_eV_of_the_conduction_band_bottom_percent": {"In 5s": 36, "Cl 3p": 25, "Tl 6p": 8, "Tl 6s": 2, "In 5p": 1, "Ag 4d": 1, "the rest": 27}, "shares_of_the_highest_filled_state_percent": {"Cl 3p": 51, "Ag 4d": 46, "Tl 6s": 1, "the rest": 1}, "shares_of_the_lowest_empty_state_percent": {"In 5s": 25, "Cl 3p": 16, "Tl 6p": 8, "Tl 6s": 5, "In 5p": 3, "the rest": 44}}, "ground_state": {"method": "r²SCAN+rVV10", "program": "our DFT code", "energy_above_hull_meV_per_atom": 36, "magnetic_order": "none"}, "notes_on_the_results": {"notes": ["Part of Tl 6p lies far down, among the s bands, which pull its lower mark down to −15.4 eV, and can pull its centre too, which comes out at −5.36 eV, so neither is given as a value.", "Part of In 5p lies far down, among the s bands, which pull its lower mark down to −15.2 eV, and can pull its centre too, which comes out at −8.36 eV, so neither is given as a value."]}, "run_times": {"this_property": ["Our DFT code, r²SCAN+rVV10 single point with density of states (10 atoms, 5×5×5 k-mesh, 10×10×10 k-mesh for the density of states): 54 s on 16 vCPUs (Intel Xeon)."]}}